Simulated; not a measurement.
{"formula": "SrV3O7", "space_group": "Pnma", "property": "lattice thermal conductivity", "of": {"temperature_K": 600}, "method": {"name": "the phonons' Boltzmann equation with three-phonon, four-phonon and isotope scattering but none by spins, and wave-like tunnelling between branches, on forces from r²SCAN+U", "program": "The DFT code, phono3py 4.13 and FourPhonon 1.3, with our own scripts for the force constants", "known_error": "In our test of r²SCAN near 300 K on 7 crystals with such strongly damped phonons, it was typically a factor of 1.4 from the measured value, and mostly too low. None of those was a metal or a magnet, or held hydrogen."}, "notes": ["The conductivity is a mean over directions, for the perfect lattice as it is at 0 K, whether or not that survives to this temperature.", "The force constants were fitted to the forces in 36 randomly displaced supercells, with Born charges found by perturbation theory with PBEsol+U, on the crystal as relaxed in that, with a U of 2.4 eV on V.", "The forces are those of the antiferromagnetic state that was calculated, at 0 K. Heat that the spins carry is left out, and so is their scattering of phonons. That scattering would lower the lattice's part, above all where the spins are disordered. In our test at 300 K, MnF₂, MnO and MnTe, and NiO and Fe₂O₃ with a U, came out at 0.7 to 1.4 times their measured conductivities, but Cr₂O₃ at 3.4 times.", "The strongest bonds set the cubic forces' share, which says little of a loosely held atom.", "The carriers' medians are weighted by the heat that each mode carries, and that of the free path needn't be the product of the other two. These medians follow whichever modes still carry the heat, so more scattering can raise them.", "The carriers' speed along a direction is only its part that way, and the figures that name no direction are of the mean.", "Branches are counted from the lowest at each wavevector.", "The phonons' mesh has 105 wavevectors, and a listed mode's share of the heat is that of all its equivalent wavevectors together. The modes nearest Γ also stand for the longer waves that the mesh misses, so their shares, and those of the lowest frequencies, depend on the mesh. The four-phonon rates are sampled at random, so the lifetime and share of a mode that is scattered mostly that way can be far off.", "Tunnelling between branches is in the conductivity, and is left out of the shares of the heat and of the medians.", "The grains' walls are taken to scatter every phonon. The values by axis within one grain have the bulk crystal's tunnelling.", "An element's sites are numbered in the order in which the structure lists them.", "The heat capacity and the diffusivity too are the vibrations' alone.", "Wavevectors q are in the reciprocal axes of the conventional cell.", "The remaining notes are on the crystal's structure and ground state.", "r²SCAN+U can choose the wrong magnetic order, or give one to a crystal that really has none.", "A U can give moments to a compound with one d electron that really has none, as it does the metal SrVO₃, and VO₂, whose ions really pair."], "caution": "Some of these results are doubtful; see the notes after them.", "values": {"conductivity_W_per_m_K": 1.9, "conductivity_by_axis_W_per_m_K": {"a": 1.1, "b": 2.6, "c": 2.0}, "isotopically_pure_conductivity_W_per_m_K": 1.9, "conductivity_in_100_nm_grains_W_per_m_K": 1.8, "conductivity_by_axis_within_one_100_nm_grain_W_per_m_K": {"a": 1.0, "b": 2.3, "c": 1.9}, "frequency_below_which_heat_is_carried_in_100_nm_grains_cm-1": {"50%": 90, "90%": 571}, "percent_of_heat_by_the_lowest_three_branches_in_100_nm_grains": 27, "lattice_thermal_diffusivity_mm2_per_s": 0.69, "isochoric_heat_capacity_MJ_per_m3_K": 2.74, "heat_carriers": {"median_free_path_nm": 3.0, "median_speed_km_per_s": 2.4, "median_lifetime_ps": 1.4, "percent_of_heat_capacity_that_carries_half_the_heat": 2.7}, "heat_carriers_along_the_best_direction": {"median_speed_km_per_s": 2.3, "median_lifetime_ps": 2.2, "percent_of_heat_capacity_that_carries_half_the_heat": 0.83}, "heat_carriers_along_the_worst_direction": {"median_speed_km_per_s": 1.8, "median_lifetime_ps": 2.3, "percent_of_heat_capacity_that_carries_half_the_heat": 0.67}, "frequency_below_which_heat_is_carried_cm-1": {"50%": 79, "90%": 561}, "percent_of_heat_by_frequency_cm-1": {"0 to 100": 57, "100 to 200": 7, "200 to 300": 5, "300 to 400": 7, "400 to 500": 9, "500 to 600": 8, "600 to 700": 5, "over 700": 2}, "percent_of_heat_by_branch": {"1": 10, "2": 13, "3": 8, "4": 6, "5": 6, "6": 6, "7 to 132": 52}, "modes_that_carry_the_most_heat": [{"branch": 5, "at": "q = (0, 1/5, 0)", "equivalent_wavevectors": 2, "frequency_cm-1": 46, "speed_km_per_s": 6.4, "lifetime_ps": 8.2, "percent_of_heat": 4.0}, {"branch": 6, "at": "q = (1/3, 1/5, 0)", "equivalent_wavevectors": 4, "frequency_cm-1": 63, "speed_km_per_s": 5.2, "lifetime_ps": 3.4, "percent_of_heat": 3.2}, {"branch": 2, "at": "q = (0, 1/5, 0)", "equivalent_wavevectors": 2, "frequency_cm-1": 21, "speed_km_per_s": 3.3, "lifetime_ps": 24, "percent_of_heat": 3.0}, {"branch": 1, "at": "q = (0, 1/5, 0)", "equivalent_wavevectors": 2, "frequency_cm-1": 17, "speed_km_per_s": 2.6, "lifetime_ps": 32, "percent_of_heat": 2.6}, {"branch": 2, "at": "q = (0, 0, 1/7)", "equivalent_wavevectors": 2, "frequency_cm-1": 25, "speed_km_per_s": 2.6, "lifetime_ps": 19, "percent_of_heat": 2.5}, {"branch": 2, "at": "q = (1/3, 0, 1/7)", "equivalent_wavevectors": 4, "frequency_cm-1": 43, "speed_km_per_s": 3.1, "lifetime_ps": 6.7, "percent_of_heat": 2.2}, {"branch": 3, "at": "q = (1/3, 0, 0)", "equivalent_wavevectors": 2, "frequency_cm-1": 35, "speed_km_per_s": 3.4, "lifetime_ps": 8.2, "percent_of_heat": 2.2}, {"branch": 2, "at": "q = (0, 1/5, 1/7)", "equivalent_wavevectors": 4, "frequency_cm-1": 44, "speed_km_per_s": 3.2, "lifetime_ps": 5.4, "percent_of_heat": 1.8}], "heat_capacity_weighted_anharmonic_linewidth_percent_of_frequency": 4.4, "cubic_forces_at_classical_thermal_displacements_percent_of_harmonic": 23, "four_phonon_percent_of_heat_carrying_phonons_scattering": 19, "tunnelling_percent_of_conductivity": 30}, "structure": {"cell": {"a": 10.928, "b": 10.469, "c": 5.28}, "sites": [["Sr", "4c", 0.0726, 0.25, 0.2201], ["V", "4c", 0.2929, 0.25, 0.7257], ["V", "8d", 0.1897, 0.5178, 0.7308], ["O", "4c", 0.4414, 0.25, 0.7173], ["O", "8d", 0.0457, 0.5518, 0.7413], ["O", "8d", 0.2272, 0.1201, 0.4919], ["O", "8d", 0.2314, 0.1203, 0.9649]], "relaxed_in": "r²SCAN+U (U = 1 eV on V)", "starting_structure": "a calculated one from the Materials Project"}, "ground_state": {"method": "r²SCAN+U", "program": "dft", "energy_above_hull_meV_per_atom": 10, "magnetic_order": "antiferromagnetic"}, "notes_on_the_results": {"notes": ["The conductivity would be 21% higher without four-phonon scattering, and unchanged in the relaxation-time approximation.", "Our own correction for the longest sound waves, which phono3py's mesh samples poorly, gives 6% of the conductivity.", "Tunnelling isn't calculated again for the mean values without four-phonon scattering, with one isotope of each element and in grains, but is held at 0.56 W/(m K).", "By the fitted force constants, the lowest optical mode at Γ is 40 cm⁻¹, moving the atoms mostly along c, with 39% of its kinetic energy on V (24% on V2 and 16% on V1), 36% on Sr and 25% on O; and the lowest mode of the waves that double the cell, at q = (1/2, 0, 0), is 23 cm⁻¹, moving the atoms mostly along c, with 42% of its kinetic energy on V (26% on V2 and 16% on V1), 30% on O and 28% on Sr. Under 40 cm⁻¹ the fit can be off by tens of cm⁻¹, and can hide a weak instability.", "At 600 K its phonons are strongly damped. Heat then also shifts their frequencies, which is left out, and can change the value by a third or more.", "A separate calculation of its harmonic spectrum, by frozen waves, found no imaginary mode at its own wavevectors."]}, "run_times": {"this_property": ["Drawing of randomly displaced supercells: 3 s on 4 vCPUs (AMD EPYC).", "r²SCAN+U single point, 40 runs (spin-polarised): from 24 s (132 atoms, 1 k-point) to 5.1 min (220 atoms, 4 k-points) on 16 vCPUs (AMD EPYC), summing to 69 min.", "PBEsol+U single point, 3 runs (44 atoms, spin-polarised): from 17 s (24 k-points) to 43 s (72 k-points) on 16 vCPUs (AMD EPYC), summing to 80 s.", "PBEsol+U search for the lowest filling of the orbitals (44 atoms, 4 k-points, spin-polarised, light settings): 23 s on 4 vCPUs (AMD EPYC).", "PBEsol+U relaxation (44 atoms, 24 k-points, spin-polarised, 7 steps): 48 s on 16 vCPUs (AMD EPYC).", "PBEsol+U single point with band energies, 3 runs (44 atoms, 72 k-points, spin-polarised): from 39 s (bands at 10 k-points) to 80 s (bands at 70 k-points) on 16 vCPUs (AMD EPYC), summing to 3.2 min.", "PBEsol+U DFPT permittivity and Born charges with their ground state (44 atoms, 24 k-points, 96-point k-mesh for the field's response in a reduced basis, spin-polarised): 10 min on 32 vCPUs (AMD EPYC).", "phono3py and FourPhonon, phonon Boltzmann transport with three-phonon scattering and randomly sampled four-phonon processes, after a fit of force constants to given forces (44 atoms, 105 three-phonon q-points): 9.3 min on 16 vCPUs (AMD EPYC).", "Together these used 28 vCPU-hours."]}}